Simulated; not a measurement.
{"formula": "LiPuVF6", "space_group": "P-31c", "property": "refractive index and optical absorption", "method": {"name": "r²SCAN+U by independent particles, moved to HSE06's gap, without excitons, local fields, phonons or spin–orbit coupling", "program": "dft", "known_error": "We have no test on magnets, and in our tests on 54 other crystals with direct gaps over 1.2 eV, it missed the refractive index measured below the gap by 3% on average."}, "notes": ["Spin–orbit coupling, which is left out, splits a partly filled f shell, and may change the gap and this spectrum markedly.", "The onsets share the error of HSE06's gap. We have no test on such magnets, and in our tests on four magnetic dioxides of actinides HSE06 missed the measured gap by 0.3 eV on average.", "The remaining notes are on the crystal's structure and ground state.", "A partly filled 5f shell has several states in r²SCAN, and a calculation can end in one that is up to 0.1 eV per atom above the lowest, with another gap and another ranking of the magnetic orders.", "r²SCAN puts the filled 5f levels of plutonium too high and the empty ones too low, so the real gap may be much wider than r²SCAN's, as it was by 1.5 to 2 eV in our tests of three dioxides.", "r²SCAN+U can choose the wrong magnetic order, or give one to a crystal that really has none."], "caution": "Some of these results are doubtful; see the notes after them.", "structure": {"cell": {"a": 5.21, "c": 10.285}, "sites": [["Li", "2c", "1/3", "2/3", 0.25], ["Pu", "2b", 0, 0, 0], ["V", "2d", "2/3", "1/3", 0.25], ["F", "12i", 0.0066, 0.3526, 0.1389]], "relaxed_in": "r²SCAN+U (U = 1 eV on V)", "starting_structure": "a calculated one from the Alexandria database"}, "values": {"refractive_index_at_long_wavelengths": 1.61, "electronic_permittivity": 2.59, "refractive_index_at_589_nm": 1.7, "refractive_index_at_589_nm_by_polarisation": {"across c": 1.68, "along c": 1.75}, "birefringence_at_long_wavelengths": 0.067, "birefringence_at_589_nm": 0.137, "abbe_number": null, "onset_of_direct_absorption_at_1_per_μm_eV": 2.69, "onset_above_band_gap_eV": 0.01, "onset_of_direct_absorption_at_10_per_μm_eV": 2.73, "direct_absorption_at_589_nm_per_μm": 0, "efficiency_of_an_ideal_solar_cell_0.5_μm_thick_by_direct_absorption_percent": 5.6}, "ground_state": {"method": "r²SCAN+U", "program": "dft", "energy_above_hull_meV_per_atom": 65, "magnetic_order": "antiferromagnetic"}, "notes_on_the_results": {"notes": ["Every transition is moved up by 1.61 eV, which makes the least direct gap 2.69 eV, as in HSE06. That is also its band gap, to within 0.02 eV.", "The transition across r²SCAN+U's least direct gap is forbidden or nearly so: its Kane energy 2|p|²/m is under 0.01 eV. No transition at that point up to 3.0 eV higher has a mean Kane energy of 1 eV. But absorption is strong just above that gap, so the transition across the least direct gap doesn't describe the edge.", "The polarisations' onsets lie close together: their spread, from where one reaches 1 per μm to where all do, is 0.01 eV.", "Up to 10 eV, the mean ε₂, smoothed by 0.1 eV, has peaks of 3.2 at 2.8 eV, 0.11 at 4.5 eV, 0.92 at 5.9 eV and 0.97 at 6.5 eV.", "The mean index rises by 0.2390 from 656 to 486 nm, for an Abbe number of 2.9, which doesn't count, since the crystal absorbs at or near those wavelengths.", "Sunlight (AM1.5G) offers 4.2 mA/cm² above the band gap of 2.68 eV, of which a film 500 nm thick on a mirror, with no reflection at its front, absorbs 2.6. With only the radiative loss of a perfect absorber with that gap, a film's efficiency would be 5.6%. That is as uncertain as the absorption near the edge.", "The shift exceeds the gap that it corrects, so the strength of the absorption near the edge is uncertain. Where that absorption is strong, the index is uncertain too, even at long wavelengths. In a magnet one shift for all transitions is crude, and those within an ion's own shell, which colour many such crystals, are missing. Its magnetic order, with its orbitals, has less symmetry than the given structure, and so adds to any difference between polarisations. Domains, or warmth, would average that part out. With Pu, spin–orbit coupling could lower the edge by anything from almost nothing to about 1.2 eV, and no value from this spectrum is corrected for that. If p, d or f levels of Pu form a band edge, spin–orbit coupling mixes them, which can brighten a weak or forbidden transition, though not one that parity forbids. r²SCAN+U misplaces the f levels of Pu, so the transitions from or to them are unreliable.", "The order of its spins splits polarisations that the given structure makes alike, so the spread of the onsets is unsure, and the birefringence may owe something to that order.", "The remaining notes are on the crystal's structure and ground state.", "The ground state's moments on plutonium are the spins alone, without the orbital moments that spin–orbit coupling brings. The real moments on plutonium, and their order, may be quite different, or they may vanish.", "In its magnetic order, a distortion strains the crystal by up to 0.4% and shifts atoms by up to 0.03 Å, which is averaged out in the structure that is given."]}, "run_times": {"this_property": ["HSE06 single point with band energies, 2 runs (36 atoms, 16 k-points, bands at 6 k-points, spin-polarised): 11 to 12 min each on 16 vCPUs (AMD EPYC).", "PBEsol+U single point, 2 runs (36 atoms, 6 k-points, spin-polarised): 25 to 61 s each on 4 vCPUs (Intel Xeon).", "PBEsol+U search for the lowest filling of the orbitals (36 atoms, 6 k-points, spin-polarised, light settings): 3.1 min on 4 vCPUs (Intel Xeon).", "r²SCAN+U single point with independent-particle optics, 2 runs (36 atoms, 128 k-points, spin-polarised): 3.5 min (1 k-point for the optics, 114 empty bands) and 2.0 h (173 empty bands, k·p interpolation between the k-points) on 16 vCPUs (Intel Xeon).", "Together these used 39 vCPU-hours."]}}